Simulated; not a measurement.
{"formula": "Ba2SiTe2Se2", "space_group": "P2_1/m", "property": "Bader charges", "method": {"name": "r²SCAN+rVV10, with Bader's analysis of the density", "program": "our DFT code", "known_error": "In our tests on over 100 crystals, our DFT code's and VASP's mean charges of an element differed by 0.01 e in the median, and by about 0.3 e at most, in perchlorates, where our DFT code's match a calculation with all the electrons."}, "notes": ["A Bader charge is not an oxidation state: in a salt it's usually smaller, and in an alloy it also counts how the atoms share the space.", "Our own script averages the atoms' charges, and gives any maximum of the density on a bond between two like atoms of a non-metal or metalloid to those atoms.", "The values leave out spin–orbit coupling.", "The remaining notes are on the crystal's structure and ground state.", "The gap in r²SCAN+rVV10 is typically 20 to 30% too narrow, by our tests.", "With spin–orbit coupling a gap in r²SCAN+rVV10 is usually too narrow, so it needn't be nearer the real one than the gap without."], "values": {"mean_charges_e": {"Ba": 1.46, "Si": 1.63, "Te": -0.99, "Se": -1.28}, "mean_basin_volumes_Å3": {"Ba": 28.0, "Si": 11.4, "Te": 47.7, "Se": 35.0}}, "structure": {"cell": {"a": 7.318, "b": 7.169, "c": 9.363, "beta": 108.69}, "sites": [["Ba", "2e", 0.2111, 0.25, 0.0485], ["Ba", "2e", 0.2442, 0.25, 0.5628], ["Si", "2e", 0.7959, 0.25, 0.2057], ["Te", "2e", 0.6019, 0.25, 0.3835], ["Te", "2e", 0.6282, 0.25, 0.9261], ["Se", "4f", 0.0037, 0.4998, 0.7393]], "relaxed_in": "r²SCAN+rVV10", "starting_structure": "a calculated one from the Open Quantum Materials Database"}, "ground_state": {"method": "r²SCAN+rVV10", "program": "our DFT code", "energy_above_hull_meV_per_atom": 0, "magnetic_order": "none"}, "run_times": {"this_property": ["Our DFT code, r²SCAN+rVV10 single point with Bader charges (14 atoms, 90 k-points): 19 s on 16 vCPUs (AMD EPYC)."]}}